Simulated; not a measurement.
{"formula": "C13H15NO5", "space_group": "P-1", "property": "orbital make-up of the electronic states", "method": {"name": "r²SCAN+rVV10, with Löwdin's projections of the states", "program": "our DFT code", "known_error": "In our tests on 61 crystals, our DFT code and VASP agreed within 0.05 eV on a centre and 1 point on a share nine times in ten, but another choice of orbitals often changes a share by 10 to 60% of itself, and typically moves a centre by 0.1 eV, or by 0.3 for an early metal's d and 0.7 for a metal's p."}, "notes": ["Our DFT code projects the states on free atoms' orbitals, made orthogonal by Löwdin's method, and our own script averages over energy, so counts and shares are approximate.", "A shell's centre is the mean energy of the middle 80% of its filled states, over all its element's atoms, and its marks are the means around their 10% and 90% points. Its count includes its share of the bonds, so a formally empty shell has one too.", "Energies are from the valence-band top, and states are counted down to −12 eV. A shell may have gaps between its marks, so its centre is a mean and needn't be a level. Weight in a distant band can pull a mark far out, and the centre too.", "The shares of the highest filled and the lowest empty state are means over any states that are degenerate with them. Those within 0.3 eV can differ, since a flatter band nearby can outweigh that state.", "The rest of the states lies in shells that aren't named, such as most elements' outer s, or in no orbital, as between the atoms.", "The remaining notes are on the crystal's structure and ground state.", "In a crystal of molecules, the gap in r²SCAN+rVV10 was typically 35 to 45% narrower than by G₀W₀ in our tests."], "caution": "Some of these results are doubtful; see the notes after them.", "structure": {"cell": {"a": 6.566, "b": 8.144, "c": 12.24, "alpha": 85.35, "beta": 79.32, "gamma": 66.62}, "sites": [["C", "2i", 0.043, 0.1195, 0.1703], ["C", "2i", 0.0703, 0.2106, 0.0729], ["C", "2i", 0.0789, 0.6361, 0.0976], ["C", "2i", 0.0922, 0.7351, -0.0027], ["C", "2i", 0.1482, 0.5646, 0.6145], ["C", "2i", 0.151, 0.9189, 0.7986], ["C", "2i", 0.2183, 0.69, 0.4283], ["C", "2i", 0.2431, 0.5883, 0.161], ["C", "2i", 0.2806, 0.7794, 0.9653], ["C", "2i", 0.3145, 0.8686, 0.8665], ["C", "2i", 0.3498, 0.0551, 0.6653], ["C", "2i", 0.4349, 0.1, 0.3839], ["C", "2i", 0.4288, 0.643, 0.1315], ["H", "2i", 0.0657, 0.4003, 0.8779], ["H", "2i", -0.0171, 0.5702, 0.6066], ["H", "2i", 0.0286, 0.8262, 0.5697], ["H", "2i", 0.065, 0.6899, 0.4066], ["H", "2i", 0.1655, 0.0765, 0.2261], ["H", "2i", 0.2185, 0.2415, 0.0478], ["H", "2i", 0.1584, 0.5764, 0.7009], ["H", "2i", 0.2558, 0.7998, 0.386], ["H", "2i", 0.2426, 0.5087, 0.2362], ["H", "2i", 0.3109, 0.7422, 0.5721], ["H", "2i", 0.279, 0.4402, 0.5803], ["H", "2i", 0.3553, 0.5617, 0.4067], ["H", "2i", 0.3031, 0.1522, 0.5981], ["H", "2i", 0.3808, 0.1204, 0.7315], ["H", "2i", 0.4641, 0.8979, 0.8459], ["O", "2i", 0.1612, 1.0078, 0.7012], ["O", "2i", 0.2642, 0.0616, 0.404], ["O", "2i", 0.422, 0.382, 0.8154], ["O", "2i", 0.4443, 0.2453, 0.4037], ["O", "2i", 0.4403, 0.7353, 0.0313], ["N", "2i", 0.1796, 0.7171, 0.5498]], "relaxed_in": "r²SCAN+rVV10", "starting_structure": "a measured one from the Crystallography Open Database"}, "values": {"filled_shells": {"C 2p": {"electrons_per_atom": 2.7, "centre_eV": -5.44, "lower_mark_eV": -9.6, "upper_mark_eV": -1.6}, "H 1s": {"electrons_per_atom": 0.6, "centre_eV": -5.86, "lower_mark_eV": -10.1, "upper_mark_eV": -3.6}, "O 2p": {"electrons_per_atom": 4.5, "centre_eV": -3.88, "lower_mark_eV": -8.2, "upper_mark_eV": -0.9}, "N 2p": {"electrons_per_atom": 3.4, "centre_eV": -7.1, "lower_mark_eV": -10.0, "upper_mark_eV": -3.9}}, "shares_within_0.3_eV_of_the_valence_band_top_percent": {"C 2p": 63, "O 2p": 33, "H 1s": 1, "the rest": 2}, "shares_within_0.3_eV_of_the_conduction_band_bottom_percent": {"C 2p": 79, "O 2p": 17, "the rest": 3}, "shares_of_the_highest_filled_state_percent": {"C 2p": 63, "O 2p": 34, "H 1s": 1, "the rest": 2}, "shares_of_the_lowest_empty_state_percent": {"C 2p": 78, "O 2p": 18, "H 1s": 1, "the rest": 4}}, "ground_state": {"method": "r²SCAN+rVV10", "program": "our DFT code", "energy_above_hull_meV_per_atom": 191, "magnetic_order": "none"}, "notes_on_the_results": {"notes": ["What a shell has below the lowest energy that is counted, as in the 2s bands of N, O and F, is left out, so its count can be short. That limit may run through a band here, so the marks and centres of H 1s may depend on it.", "The remaining notes are on the crystal's structure and ground state.", "Its volume ends 7% smaller than in the measured structure from which it began. The calculation leaves out thermal and zero-point expansion."]}, "run_times": {"this_property": ["Our DFT code, r²SCAN+rVV10 single point with density of states (68 atoms, 60 k-points, 400-point k-mesh for the density of states): 12 min on 16 vCPUs (Intel Xeon)."]}}